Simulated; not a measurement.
{"formula": "Rb3CeNb2O8", "space_group": "P-3m1", "property": "effective masses", "method": {"name": "r²SCAN+U without spin–orbit coupling or phonons, as the bare bands' conductivity masses, averaged over each edge's carriers at 300 K", "program": "The DFT code and BoltzTraP2 26.3.1"}, "notes": ["A carrier's mass is the harmonic mean over directions.", "The distance to the next band is the least at one k-point, among the states within 0.1 eV of the edge.", "A density-of-states mass is that of one band with both spins which would hold as many carriers.", "The moments are held in their order, which a real crystal may have lost at 300 K. Another order, even of nearly the same energy, can halve or double a heavy mass.", "Values are capped at 50 mₑ. A heavier mass is only rough, and the interpolation's noise can make it far too light.", "These masses can depend strongly on the U, and with the same U two codes differed by a quarter in one of our tests. Real carriers in such a crystal may hop as small polarons, which are left out.", "The remaining notes are on the crystal's structure and ground state.", "In our tests on UO₂, CeO₂ and CeF₃, the gap in r²SCAN+U was about 1 to 3 eV too narrow (against the measured gaps in Chen and Kaltsoyannis, J. Phys. Chem. C 126, 11426, 2022; Lukens et al., Chemical Science, 2023; and Itoh et al., Journal of Luminescence, 2009).", "r²SCAN+U can choose the wrong magnetic order, or give one to a crystal that really has none."], "caution": "Some of these results are doubtful; see the notes after them.", "structure": {"cell": {"a": 6.314, "c": 7.971}, "sites": [["Rb", "1a", 0, 0, 0], ["Rb", "2d", "1/3", "2/3", 0.3226], ["Ce", "1b", 0, 0, 0.5], ["Nb", "2d", "1/3", "2/3", 0.7665], ["O", "2d", "1/3", "2/3", 0.9909], ["O", "6i", 0.1737, 0.8263, 0.681]], "relaxed_in": "r²SCAN+U (U = 1 eV on Ce)", "starting_structure": "a calculated one, made by putting other elements into a structure from the Materials Project or the Crystallography Open Database and relaxing it with the learned potential PET-OMat"}, "values": {"electron_mass_mₑ": 1.7, "electron_masses_by_direction_mₑ": {"in the ab plane": 1.4, "along c": 2.8}, "electron_density_of_states_mass_mₑ": 1.6, "effective_density_of_conduction_states_at_300_K_per_cm3": 5.3e+19, "conduction_bottom_at": "Γ", "distance_to_the_next_conduction_band_of_its_spin_eV": 0.0, "distance_to_the_conduction_bottom_of_the_other_spin_eV": 0.08, "hole_mass_mₑ": "over 50", "hole_masses_by_direction_mₑ": {"in the ab plane": "over 50", "along c": "over 50"}, "hole_density_of_states_mass_mₑ": 25, "effective_density_of_valence_states_at_300_K_per_cm3": 3.2e+21, "valence_top_at": "K", "distance_to_the_next_valence_band_of_its_spin_eV": "over 3", "distance_to_the_valence_top_of_the_other_spin_eV": "over 3"}, "ground_state": {"method": "r²SCAN+U", "program": "dft", "energy_above_hull_meV_per_atom": 1, "magnetic_order": "ferromagnetic", "kind_of_order_is_decided_in_this_method": false}, "notes_on_the_results": {"notes": ["Two bands of one spin meet at the conduction bottom, to within 5 meV.", "The valence band comes within 0.02 eV of its top at Γ too.", "Holes, whose edge lies at K: 7800 mₑ in the ab plane and 1600 along c, with a harmonic mean of 3500. Their band comes within 0.02 eV of that edge at Γ, where the gap counts as direct. Their density-of-states mass, that of one band with both spins which would hold as many carriers as all their valleys do, is 25.1 mₑ. At the edge's own wavevector, the next band of its spin lies 3.10 eV lower. Among the states within 0.1 eV of the edge, that vertical distance falls to about 3.01 eV. The other spin's edge lies about 3.02 eV lower.", "The gap of these bands, 1.86 eV, is well under HSE06's, 3.45, so their edges may be other states than the real ones, or have other shapes.", "The conduction band may be cerium's 4f, which r²SCAN misplaces.", "The remaining notes are on the crystal's structure and ground state.", "The magnetic order is undecided, since the lowest states are too close to rank with confidence."], "on_the_method": {"known_error": "We have no test on magnets or on bands as narrow as its holes', whose masses depend strongly on the functional and the U, and whose real carriers often hop as small polarons."}}, "run_times": {"this_property": ["r²SCAN+U single point with band energies, 5 runs (14 atoms, 144 k-points, spin-polarised): from 22 s (bands at 49 k-points) to 88 s (bands at 320 k-points) on 16 vCPUs (Intel Xeon), summing to 3.6 min.", "BoltzTraP2, band interpolation and Boltzmann transport (14 atoms, 10 bands, 119 irreducible k-points): 5 s on 4 vCPUs (AMD EPYC).", "Together these used 57 vCPU-minutes."]}}